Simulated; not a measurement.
{"material": "Au(111) on C-ended W₂C(110) (ζ-Fe₂N structure)", "family": "metal films on conducting carbides and nitrides", "design": {"metal": "Au(111)", "substrate": "W2C(110):C"}, "interface": "Au(111) on C-ended W₂C(110) (ζ-Fe₂N structure)", "metal_structure": "fcc", "model": "A clean film on a clean face, at 0 K. It is strained to a common cell with at least six of its atoms to a layer, and never to a smaller one or a multiple of that, even where the two lattices match, so it usually meets the face at many different sites. The work of adhesion is the work to part them, or twice the metal's surface energy if that is less. The contact angle follows from it by the Young–Dupré equation.", "method": "r²SCAN+rVV10 with PAW at 450 eV, in the DFT code. The learned potential PET-MAD searched for the face's reconstruction and the film's placing, and DFT relaxed the lowest that it found, with the ceramic's lower half held and the film's outer layers rigid. There is no dipole correction. Each material's crystal and surface energy, and an insulator's band edges, were calculated once beforehand, and aren't among this design's timed runs.", "check_against_measurements": {"summary": "The work of adhesion was compared with published wetting, mostly read at second hand (Samsonov 1980, Xiao 1996, Nicholas 1998, Frage 2002, and others). Nearly all is of liquid drops, whose works were divided by 0.78, the median ratio of the liquids' measured tensions to the calculated surface energies. Only six pairs on these crystals were scored, too few for a verdict. Changes between Ag, Cu, Co and Ni on TiN were 0.89 J/m² off, against 1.68 for predicting none. The one change of substrate was 2.7 J/m² off, against a single doubtful angle for Co on ZrN, so the least change is supported only for a change of metal. On TiN and TiC, Ag, Cu, Co and Sn came out 0.5 to 1.2 J/m² too high. Pairs that reacted in the laboratory or were disputed were left out, though some are allowed here, such as Co on TiC. The angle was not scored, and the height is unchecked. Those six are all on the rock salt structure. Two that were found later, Cu on Mo₂C and Ag on Ti₂SnC, were missed by 0.1 and 0.2 J/m². The second was calculated to wet fully, so its value is just twice silver's surface energy. The other structures are unchecked, as are films of Sb, Bi and compounds.", "properties": {"work of adhesion": {"bar": "missed, with an error in a change of 1.30 J/m² where at most 0.45 was allowed, on 4 independent changes where 8 were needed", "least_change_taken_as_resolved": "1.5 J/m²"}}}, "warnings": ["This face's ending names its highest atoms, or an ionic crystal's highest cation, which needn't make up its whole outer plane."], "work_of_adhesion_J_per_m2": 2.18, "work_to_part_J_per_m2": 2.18, "work_to_part_before_sides_relax_J_per_m2": 2.49, "work_to_part_by_PET_MAD_J_per_m2": 1.47, "given_back_as_sides_relax_J_per_m2": {"film": 0.09, "ceramic": 0.22}, "contact_angle_degrees": 39, "metal_surface_energy_J_per_m2": 1.22, "ceramic_surface_energy_mean_of_both_faces_J_per_m2": 3.34, "first_layer_above_highest_ceramic_atom_angstrom": 2.15, "first_layer_to_nearest_ceramic_atom": {"Au–W": {"least_angstrom": 2.69, "mean_angstrom": 2.86, "film_atoms": 11, "film_atoms_near_the_least": 9, "near_means_within_angstrom": 0.35}, "Au–C": {"least_angstrom": 2.27, "mean_angstrom": 2.8, "film_atoms": 11, "film_atoms_near_the_least": 4, "near_means_within_angstrom": 0.35}}, "in_the_top_angstrom_of_a_cell_of_the_bare_face": "4 C and 2 W", "area_angstrom2": 79.8, "film_principal_strains": [0.0249, -0.0279], "angle_as_laid_between_film_shortest_in_plane_bond_and_face_shortest_repeat_degrees": 13.8, "k_mesh": [3, 3, 1], "crystals": ["W₂C is indexed in Pbcn, with a = 4.710 Å, b = 6.064 Å, c = 5.195 Å, as DFT relaxed it. It started from the Materials Project's entry mp-2034, which PET-MAD relaxed first."], "structure_relaxed_by_PET_MAD": {"cell_angstrom": [[7.679, 0.0, 0.0], [0.0, 10.39, 0.0], [0.0, 0.0, 30.654]], "elements": ["W", "W", "W", "W", "C", "C", "C", "C", "C", "C", "C", "C", "W", "W", "W", "W", "W", "W", "W", "W", "W", "W", "W", "W", "W", "W", "W", "W", "C", "C", "C", "C", "C", "C", "C", "C", "W", "W", "W", "W", "W", "W", "W", "W", "W", "W", "W", "W", "W", "W", "W", "W", "C", "C", "C", "C", "C", "C", "C", "C", "W", "W", "W", "W", "W", "W", "W", "W", "W", "W", "W", "W", "Au", "Au", "Au", "Au", "Au", "Au", "Au", "Au", "Au", "Au", "Au", "Au", "Au", "Au", "Au", "Au", "Au", "Au", "Au", "Au", "Au", "Au", "Au", "Au", "Au", "Au", "Au", "Au", "Au", "Au", "Au", "Au", "Au", "Au", "Au", "Au", "Au", "Au", "Au", "Au", "Au", "Au", "Au", "Au"], "positions_angstrom": [[2.972, 3.08, 15.593], [2.95, 8.277, 15.587], [6.791, 4.711, 15.584], [6.806, 9.888, 15.576], [1.088, 3.964, 15.683], [1.04, 9.095, 15.702], [4.879, 3.903, 15.698], [4.907, 9.024, 15.679], [3.686, 1.301, 14.864], [3.669, 6.499, 14.82], [7.516, 1.289, 14.859], [7.509, 6.496, 14.844], [1.766, 0.446, 14.714], [1.753, 5.664, 14.665], [5.61, 2.156, 14.706], [5.595, 7.326, 14.635], [4.391, 4.822, 13.846], [4.396, 10.02, 13.88], [0.558, 2.974, 13.883], [0.558, 8.169, 13.856], [3.208, 2.202, 12.923], [3.207, 7.406, 12.898], [7.052, 0.398, 12.919], [7.041, 5.588, 12.908], [2.015, 4.792, 12.028], [2.02, 9.996, 12.031], [5.86, 2.993, 12.044], [5.862, 8.202, 12.02], [3.951, 3.916, 11.97], [3.953, 9.126, 11.979], [0.112, 3.867, 11.986], [0.118, 9.072, 11.972], [6.627, 1.297, 11.045], [6.624, 6.492, 11.04], [2.787, 1.306, 11.045], [2.785, 6.496, 11.037], [4.702, 0.44, 11.038], [4.701, 5.63, 11.023], [0.861, 2.163, 11.031], [0.86, 7.358, 11.02], [7.377, 4.774, 10.085], [7.377, 9.969, 10.085], [3.537, 3.019, 10.085], [3.537, 8.214, 10.085], [6.082, 2.163, 9.182], [6.082, 7.358, 9.182], [2.242, 0.434, 9.183], [2.242, 5.629, 9.183], [4.942, 4.869, 8.243], [4.942, 10.064, 8.243], [1.103, 2.923, 8.242], [1.103, 8.118, 8.242], [6.859, 3.91, 8.284], [6.859, 9.105, 8.284], [3.019, 3.883, 8.284], [3.019, 9.078, 8.284], [3.2, 1.137, 5.502], [3.2, 6.332, 5.502], [7.039, 1.46, 5.5], [7.039, 6.655, 5.5], [0.01, 0.428, 7.279], [0.01, 5.623, 7.279], [3.85, 2.17, 7.279], [3.85, 7.365, 7.279], [2.428, 4.724, 6.526], [2.428, 9.919, 6.526], [6.268, 3.07, 6.526], [6.268, 8.265, 6.526], [1.415, 2.124, 5.757], [1.415, 7.319, 5.757], [5.256, 0.473, 5.756], [5.256, 5.668, 5.756], [8.87, 11.565, 17.692], [13.741, 10.722, 18.018], [10.911, 9.684, 18.032], [9.437, 14.396, 17.953], [6.717, 13.413, 17.961], [11.546, 12.445, 18.039], [10.167, 17.162, 17.855], [7.325, 16.293, 18.015], [12.29, 15.279, 17.778], [8.124, 19.097, 17.896], [12.983, 18.151, 17.607], [10.436, 11.253, 20.408], [7.692, 10.331, 20.351], [12.553, 9.357, 20.362], [11.134, 14.152, 20.343], [8.357, 13.137, 20.359], [13.225, 12.212, 20.408], [11.9, 16.946, 20.192], [9.055, 15.998, 20.355], [13.923, 15.037, 20.4], [9.757, 18.79, 20.366], [6.968, 17.926, 20.3], [12.085, 10.982, 22.787], [9.292, 10.038, 22.787], [6.5, 9.093, 22.787], [12.783, 13.816, 22.787], [9.99, 12.872, 22.787], [7.198, 11.927, 22.787], [13.481, 16.65, 22.787], [10.689, 15.705, 22.787], [7.896, 14.761, 22.787], [11.387, 18.539, 22.787], [8.594, 17.594, 22.787], [8.827, 11.612, 25.154], [13.714, 10.668, 25.154], [10.921, 9.723, 25.154], [9.525, 14.446, 25.154], [6.733, 13.501, 25.154], [11.619, 12.557, 25.154], [10.223, 17.28, 25.154], [7.431, 16.335, 25.154], [12.317, 15.39, 25.154], [8.129, 19.169, 25.154], [13.016, 18.224, 25.154]]}, "structure_relaxed_by_DFT": {"cell_angstrom": [[7.679, 0.0, 0.0], [0.0, 10.39, 0.0], [0.0, 0.0, 30.654]], "elements": ["W", "W", "W", "W", "C", "C", "C", "C", "C", "C", "C", "C", "W", "W", "W", "W", "W", "W", "W", "W", "W", "W", "W", "W", "W", "W", "W", "W", "C", "C", "C", "C", "C", "C", "C", "C", "W", "W", "W", "W", "W", "W", "W", "W", "W", "W", "W", "W", "W", "W", "W", "W", "C", "C", "C", "C", "C", "C", "C", "C", "W", "W", "W", "W", "W", "W", "W", "W", "W", "W", "W", "W", "Au", "Au", "Au", "Au", "Au", "Au", "Au", "Au", "Au", "Au", "Au", "Au", "Au", "Au", "Au", "Au", "Au", "Au", "Au", "Au", "Au", "Au", "Au", "Au", "Au", "Au", "Au", "Au", "Au", "Au", "Au", "Au", "Au", "Au", "Au", "Au", "Au", "Au", "Au", "Au", "Au", "Au", "Au", "Au"], "positions_angstrom": [[3.005, 3.064, 15.578], [2.98, 8.281, 15.572], [6.825, 4.705, 15.58], [6.826, 9.895, 15.557], [1.116, 3.964, 15.686], [1.059, 9.1, 15.695], [4.897, 3.895, 15.69], [4.935, 9.025, 15.702], [3.702, 1.29, 14.85], [3.674, 6.495, 14.817], [7.524, 1.302, 14.853], [7.517, 6.496, 14.848], [1.756, 0.439, 14.68], [1.746, 5.653, 14.636], [5.606, 2.168, 14.663], [5.586, 7.333, 14.614], [4.414, 4.826, 13.823], [4.418, 10.018, 13.852], [0.579, 2.974, 13.856], [0.572, 8.16, 13.832], [3.248, 2.195, 12.902], [3.24, 7.391, 12.883], [7.094, 0.407, 12.899], [7.086, 5.604, 12.893], [2.029, 4.787, 12.007], [2.035, 9.982, 12.008], [5.87, 3.005, 12.013], [5.873, 8.206, 11.996], [3.957, 3.919, 11.953], [3.962, 9.122, 11.962], [0.119, 3.868, 11.966], [0.123, 9.069, 11.955], [6.634, 1.297, 11.04], [6.634, 6.49, 11.035], [2.794, 1.304, 11.042], [2.794, 6.494, 11.031], [4.708, 0.438, 11.032], [4.709, 5.632, 11.019], [0.867, 2.163, 11.029], [0.87, 7.354, 11.023], [7.377, 4.774, 10.085], [7.377, 9.969, 10.085], [3.537, 3.019, 10.085], [3.537, 8.214, 10.085], [6.082, 2.163, 9.182], [6.082, 7.358, 9.182], [2.242, 0.434, 9.183], [2.242, 5.629, 9.183], [4.942, 4.869, 8.243], [4.942, 10.064, 8.243], [1.103, 2.923, 8.242], [1.103, 8.118, 8.242], [6.859, 3.91, 8.284], [6.859, 9.105, 8.284], [3.019, 3.883, 8.284], [3.019, 9.078, 8.284], [3.2, 1.137, 5.502], [3.2, 6.332, 5.502], [7.039, 1.46, 5.5], [7.039, 6.655, 5.5], [0.01, 0.428, 7.279], [0.01, 5.623, 7.279], [3.85, 2.17, 7.279], [3.85, 7.365, 7.279], [2.428, 4.724, 6.526], [2.428, 9.919, 6.526], [6.268, 3.07, 6.526], [6.268, 8.265, 6.526], [1.415, 2.124, 5.757], [1.415, 7.319, 5.757], [5.256, 0.473, 5.756], [5.256, 5.668, 5.756], [8.894, 11.528, 17.604], [13.754, 10.701, 18.01], [10.942, 9.647, 17.997], [9.414, 14.362, 17.912], [6.722, 13.39, 17.91], [11.562, 12.413, 17.995], [10.137, 17.12, 17.792], [7.319, 16.286, 17.992], [12.259, 15.246, 17.728], [8.132, 19.086, 17.848], [12.982, 18.107, 17.57], [10.425, 11.243, 20.319], [7.71, 10.332, 20.265], [12.555, 9.36, 20.301], [11.136, 14.159, 20.252], [8.357, 13.133, 20.287], [13.22, 12.215, 20.337], [11.914, 16.951, 20.112], [9.052, 15.995, 20.289], [13.922, 15.027, 20.312], [9.763, 18.771, 20.274], [6.969, 17.931, 20.251], [12.094, 10.988, 22.638], [9.301, 10.043, 22.638], [6.509, 9.099, 22.638], [12.792, 13.821, 22.638], [9.999, 12.877, 22.638], [7.207, 11.932, 22.638], [13.49, 16.655, 22.638], [10.697, 15.711, 22.638], [7.905, 14.766, 22.638], [11.395, 18.544, 22.638], [8.603, 17.6, 22.638], [8.836, 11.617, 25.005], [13.722, 10.673, 25.005], [10.93, 9.728, 25.005], [9.534, 14.451, 25.005], [6.742, 13.507, 25.005], [11.628, 12.562, 25.005], [10.232, 17.285, 25.005], [7.44, 16.34, 25.005], [12.326, 15.396, 25.005], [8.138, 19.174, 25.005], [13.024, 18.23, 25.005]]}, "run_times": ["search of a film's placings with PET-MAD (116 atoms): 59 s on 16 vCPUs (AMD EPYC).", "r²SCAN+rVV10 relaxation of a slab, 5 runs (44 to 116 atoms): 106 to 310 s each on 16 vCPUs (AMD EPYC, Intel Xeon)."]}